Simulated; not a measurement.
{"formula": "Ti2CuSi4", "space_group": "Cmcm", "property": "Bader charges", "method": {"name": "r²SCAN, with Bader's analysis of the density", "program": "our DFT code", "known_error": "In our tests on over 100 crystals, our DFT code's and VASP's mean charges of an element differed by 0.01 e in the median, and by about 0.3 e at most, in perchlorates, where our DFT code's match a calculation with all the electrons."}, "notes": ["Sites are numbered by element in the order of the structure's list, and are given only where an element's atoms differ by 0.05 e or more.", "A Bader charge is not an oxidation state: in a salt it's usually smaller, and in an alloy it also counts how the atoms share the space.", "Our own script averages the atoms' charges, and gives any maximum of the density on a bond between two like atoms of a non-metal or metalloid to those atoms.", "Electrons between the atoms, as in an electride, count as an atom's unless the density has a maximum there."], "values": {"mean_charges_e": {"Ti": 1.28, "Cu": -0.26, "Si": -0.58}, "charges_of_unlike_sites_e": {"Si1": -0.54, "Si2": -0.79, "Si3": -0.5, "Si4": -0.47}, "mean_basin_volumes_Å3": {"Ti": 9.8, "Cu": 12.0, "Si": 16.3}}, "structure": {"cell": {"a": 3.551, "b": 30.645, "c": 3.563}, "sites": [["Ti", "4c", 0, 0.045, 0.25], ["Ti", "4c", 0, 0.3256, 0.25], ["Cu", "4c", 0, 0.75, 0.25], ["Si", "4c", 0, 0.1981, 0.25], ["Si", "4c", 0, 0.474, 0.25], ["Si", "4c", 0, 0.6109, 0.25], ["Si", "4c", 0, 0.8892, 0.25]], "relaxed_in": "r²SCAN", "starting_structure": "a calculated one, made by putting other elements into a structure from the Materials Project or the Crystallography Open Database and relaxing it with the learned potential PET-OMat"}, "ground_state": {"method": "r²SCAN", "program": "our DFT code", "energy_above_hull_meV_per_atom": 0, "magnetic_order": "none"}, "run_times": {"this_property": ["Our DFT code, r²SCAN single point with Bader charges (14 atoms, 630 k-points): 23 s on 16 vCPUs (AMD EPYC)."]}}